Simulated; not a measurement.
{"formula": "Zr6CBi", "space_group": "R-3", "property": "electric field gradients and quadrupole couplings", "method": {"name": "r²SCAN", "program": "dft", "known_error": "In our tests on 74 crystals, 83 quadrupole couplings of various elements lay typically 10% from the measured ones, and within 25% four times in five, though small ones can be far off."}, "notes": ["The gradients are for atoms at rest. Vzz is the tensor's principal value of largest size. A coupling is the size of eQVzz/h, for the isotope's tabulated quadrupole moment Q (Stone, IAEA, INDC(NDS)-0833, 2021, and for Bi arXiv:2503.19488). The gradients are calculated with harder PAW data than usual, which can change the gradients at elements other than Bi by about a tenth.", "Spin–orbit coupling is left out, which can move the gradients at and beside Bi. In our tests it moved some heavy elements' by next to nothing, and Bi's in Bi₂Se₃ by over half."], "caution": "Some of these results are doubtful; see the notes after them.", "values": {"sites": {"Zr": {"Vzz_1e21_V_per_m2": -9.28, "asymmetry": 0.94, "isotope": "91Zr", "quadrupole_coupling_size_MHz": 39.5, "highest_NQR_line_MHz": 10.5}, "C": {"Vzz_1e21_V_per_m2": 0.78, "asymmetry": 0.0}, "Bi": {"Vzz_1e21_V_per_m2": 16.5, "asymmetry": 0.0, "Vzz_axis": "along c", "isotope": "209Bi", "quadrupole_coupling_size_MHz": 169, "highest_NQR_line_MHz": 28.1}}}, "structure": {"cell": {"a": 8.792, "c": 7.68}, "sites": [["Zr", "18f", 0.0801, 0.5076, 0.818], ["C", "3a", 0, 0, 0], ["Bi", "3b", 0, 0, 0.5]], "relaxed_in": "r²SCAN", "starting_structure": "a calculated one from the Alexandria database"}, "ground_state": {"method": "r²SCAN", "program": "dft", "energy_above_hull_meV_per_atom": 68, "magnetic_order": "none"}, "notes_on_the_results": {"notes": ["By Löwdin's projections, Bi's p orbital along the axis of Vzz holds 1.23 electrons, and the two across it 1.25 each on average. These counts move charge from anions to cations, so they compare only between sites with like neighbours, and to about 0.03 electron. In our tests an imbalance of under 0.2 electron followed the gradient poorly.", "At Zr and C, a coarser mesh of k-points may change the gradient by up to a quarter, or by 0.04 × 10²¹ V/m² where it is small.", "Where the asymmetry is near 1, Vzz's sign and axis say little."]}, "run_times": {"this_property": ["r²SCAN single point with electric field gradients, 2 runs (8 atoms, 800 eV cutoff): 29 s (11×11×11 k-mesh) and 49 s (2,500 k-points) on 16 vCPUs (AMD EPYC).", "r²SCAN single point (8 atoms, 540 k-points): 28 s on 4 vCPUs (AMD EPYC).", "Together these used 23 vCPU-minutes."]}}